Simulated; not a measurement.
{"formula": "Ni2ZnGa", "space_group": "P4/mmm", "property": "plasma frequency and Fermi velocity", "method": {"name": "r²SCAN", "program": "The DFT code and BoltzTraP2 26.3.1", "known_error": "In our tests on 28 metals, its plasma frequencies missed the measured ones by 13% in the median and were mostly too high, most of all in the magnets Fe and FeSn, at 1.7 and 2.6 times the measured."}, "notes": ["BoltzTraP2 interpolated the bands from 2465 irreducible k-points. The sums over the Fermi surface are at 300 K, without spin–orbit coupling. The plasma frequency is Drude's, unscreened. All electrons are taken to have one mean free path λ, which isn't calculated. Correlations that make electrons heavier are left out."], "caution": "The crystal's structure or ground state is in some doubt; see the notes after the results.", "values": {"plasma_frequency_eV": 6.49, "rms_fermi_velocity_1e5_m_per_s": 6.12, "resistivity_times_mean_free_path_1e-16_ohm_m2": 7.39, "lowest_plasma_frequency_eV": 6.21, "highest_plasma_frequency_eV": 6.62, "resistivity_times_mean_free_path_along_best_axis_1e-16_ohm_m2": 7.24, "resistivity_times_mean_free_path_along_worst_axis_1e-16_ohm_m2": 7.7}, "structure": {"cell": {"a": 2.882, "c": 5.657}, "sites": [["Ni", "2g", 0, 0, 0.2557], ["Zn", "1c", 0.5, 0.5, 0], ["Ga", "1d", 0.5, 0.5, 0.5]], "relaxed_in": "r²SCAN", "starting_structure": "a calculated one from the Open Quantum Materials Database"}, "ground_state": {"method": "r²SCAN", "program": "dft", "energy_above_hull_meV_per_atom": 15, "magnetic_order": "none"}, "notes_on_the_results": {"notes": ["The plasma frequency is 6.62 eV in the ab plane and 6.21 along c, with a root mean square of 6.49. On their own k-mesh, these sums have 0.51 states per eV and atom at the Fermi level.", "The resistivity times λ is 7.24 × 10⁻¹⁶ Ω m² in the ab plane and 7.70 along c, with a harmonic mean of 7.39.", "The remaining notes are on the crystal's structure and ground state.", "Another structure of this formula, one from the Materials Project in space group Fm-3m, lies 13 meV per atom below the crystal."]}, "run_times": {"this_property": ["r²SCAN single point with band energies, 6 runs (4 atoms, 968 k-points): from 10 s (bands at 320 k-points) to 19 s (bands at 918 k-points) on 4 vCPUs (Intel Xeon), summing to 89 s.", "r²SCAN single point with band energies (4 atoms, 968 k-points, bands at 2,465 k-points): 6 s on 16 vCPUs (AMD EPYC).", "BoltzTraP2, band interpolation and Boltzmann transport, 4 runs (4 atoms, 4 bands): from 11 s (369 irreducible k-points) to 45 s (2,465 irreducible k-points) on 4 vCPUs (Intel Xeon), summing to 83 s.", "Together these used 13 vCPU-minutes."]}}